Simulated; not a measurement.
{"formula": "Cd2MnNbO6", "space_group": "C2/m", "property": "refractive index and optical absorption", "method": {"name": "r²SCAN+U by independent particles, moved to HSE06's gap, without excitons, local fields, phonons or spin–orbit coupling", "program": "dft", "known_error": "We have no test on magnets, and in our tests on 54 other crystals with direct gaps over 1.2 eV, it missed the refractive index measured below the gap by 3% on average."}, "notes": ["In a magnet one shift for all transitions is crude, and those within an ion's own shell, which colour many such crystals, are missing.", "The onsets share the error of HSE06's gap. In our tests on 44 magnetic insulators of 3d metals, HSE06 missed the measured gap, mostly an edge of absorption, by 0.7 eV on average, and was usually too wide.", "The remaining notes are on the crystal's structure and ground state.", "In our tests on oxides, the gap in r²SCAN with a U missed measured ones by 0.5 eV on average, and was about as often too wide as too narrow.", "r²SCAN+U can choose the wrong magnetic order, or give one to a crystal that really has none."], "caution": "The crystal's structure or ground state is in some doubt; see the notes after the results.", "values": {"refractive_index_at_long_wavelengths": 2.25, "electronic_permittivity": 5.08, "refractive_index_at_589_nm": 2.34, "refractive_index_at_589_nm_by_polarisation": {"at 59° from c": 2.26, "along b": 2.34, "at 26° from a": 2.42}, "birefringence_at_long_wavelengths": 0.139, "birefringence_at_589_nm": 0.161, "abbe_number": 18, "onset_of_direct_absorption_at_1_per_μm_eV": 2.97, "onset_above_band_gap_eV": 0.29, "onset_of_direct_absorption_at_10_per_μm_eV": 4.1, "direct_absorption_at_589_nm_per_μm": 0, "efficiency_of_an_ideal_solar_cell_0.5_μm_thick_by_direct_absorption_percent": 4.2}, "structure": {"cell": {"a": 9.594, "b": 5.469, "c": 5.287, "beta": 122.45}, "sites": [["Cd", "4i", 0.2494, 0, 0.776], ["Mn", "2a", 0, 0, 0], ["Nb", "2d", 0, 0.5, 0.5], ["O", "4i", 0.2706, 0, 0.3922], ["O", "8j", 0.0635, 0.2445, 0.8182]], "relaxed_in": "r²SCAN+U (U = 1.7 eV on Mn)", "starting_structure": "a calculated one from the Alexandria database"}, "ground_state": {"method": "r²SCAN+U", "program": "dft", "energy_above_hull_meV_per_atom": 37, "magnetic_order": "antiferromagnetic"}, "notes_on_the_results": {"notes": ["Every transition is moved up by 1.42 eV, which makes the least direct gap 2.92 eV, as in HSE06. The band gap in HSE06 is 2.68 eV, and without phonons nothing is absorbed between the two.", "The transition across r²SCAN+U's least direct gap is weak: its Kane energy 2|p|²/m is 0.08 eV, as a mean over polarisations. The first transition at that point whose mean Kane energy is 1 eV or more lies 2.71 eV higher.", "Some polarisation reaches 1 per μm at 2.93 eV, and at 3.05 eV all of them do, a spread of 0.12 eV. The first polarisation lies at 20° from a and the last at 39° from b, 90° apart.", "Up to 10 eV, the mean ε₂, smoothed by 0.1 eV, has peaks of 0.54 at 3.3 eV and 8.9 at 6.1 eV.", "Sunlight (AM1.5G) offers 4.2 mA/cm² above the band gap of 2.68 eV, of which a film 500 nm thick on a mirror, with no reflection at its front, absorbs 2.0 by direct transitions. With only the radiative loss of a perfect absorber with that gap, a film's efficiency would be 4.2%.", "The remaining notes are on the crystal's structure and ground state.", "In rougher runs, whose k-points may differ, another magnetic order lies only 1.7 meV per Mn above the one that is given, and has a gap in r²SCAN+U that is about 0.5 eV wider."]}, "run_times": {"this_property": ["HSE06 single point with band energies (20 atoms, 32 k-points, bands at 1 k-point, spin-polarised): 65 s on 16 vCPUs (Intel Xeon).", "r²SCAN+U single point with independent-particle optics (20 atoms, 192 k-points, 178 bands, k·p interpolation between the k-points, spin-polarised): 2.8 min on 16 vCPUs (Intel Xeon).", "r²SCAN+U single point with independent-particle optics (20 atoms, 192 k-points, 1 k-point for the optics, 48 empty bands, spin-polarised): 1.8 min on 16 vCPUs (Intel Xeon).", "Together these used 91 vCPU-minutes."]}}